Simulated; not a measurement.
{"formula": "Ti4Co4Ge7", "space_group": "I4/mmm", "property": "orbital make-up of the electronic states", "method": {"name": "r²SCAN, with Löwdin's projections of the states", "program": "our DFT code", "known_error": "In our tests on 61 crystals, our DFT code and VASP agreed within 0.05 eV on a centre and 1 point on a share nine times in ten, but another choice of orbitals often changes a share by 10 to 60% of itself, and typically moves a centre by 0.1 eV, or by 0.3 for an early metal's d and 0.7 for a metal's p."}, "notes": ["Our DFT code projects the states on free atoms' orbitals, made orthogonal by Löwdin's method, and our own script averages over energy, so counts and shares are approximate.", "A shell's centre is the mean energy of the middle 80% of its filled states, over all its element's atoms, and its marks are the means around their 10% and 90% points. Its count includes its share of the bonds, so a formally empty shell has one too.", "Energies are from the Fermi level, and states are counted down to −12 eV, or −17 for Ti 3d, Ge 4s and Ge 4p. A shell may have gaps between its marks, so its centre is a mean and needn't be a level. Weight in a distant band can pull a mark far out, and the centre too.", "Densities of states are of both spins, and are converged to about 5%, except beside narrow peaks and in dips. Those at the Fermi level are averaged over about 0.1 eV, so beside a steep edge they take in its tail.", "The rest of the states lies in shells that aren't named, such as most elements' outer s, or in no orbital, as between the atoms. Most metals' empty p shells aren't projected on, so their neighbours' counts and shares take in part of that weight.", "The remaining notes are on the crystal's structure and ground state.", "r²SCAN puts the magnetic metals Cr, Fe and Co too low in energy beside many of their compounds, so one that has been made can seem unstable, most of all where that element is among its competing phases."], "structure": {"cell": {"a": 12.773, "c": 5.048}, "sites": [["Ti", "8h", 0.3631, 0.3631, 0], ["Ti", "8i", 0.1922, 0, 0], ["Co", "16k", 0.15, 0.65, 0.25], ["Ge", "4e", 0, 0, 0.251], ["Ge", "8h", 0.2033, 0.2033, 0], ["Ge", "8i", 0.4031, 0, 0], ["Ge", "8j", 0.215, 0.5, 0]], "relaxed_in": "r²SCAN", "starting_structure": "a calculated one from the Materials Project"}, "values": {"filled_shells": {"Ti 3d": {"electrons_per_atom": 3.0, "centre_eV": -2.04, "lower_mark_eV": -5.7, "upper_mark_eV": -0.3}, "Co 3d": {"electrons_per_atom": 8.0, "centre_eV": -2.0, "lower_mark_eV": -4.1, "upper_mark_eV": -0.6}, "Ge 4s": {"electrons_per_atom": 1.4, "centre_eV": -9.41, "lower_mark_eV": -11.9, "upper_mark_eV": -4.9}, "Ge 4p": {"electrons_per_atom": 3.0, "centre_eV": -4.04, "lower_mark_eV": -8.1, "upper_mark_eV": -1.5}}, "states_at_the_fermi_level_per_eV_per_atom": 0.56, "mean_states_per_eV_per_atom_in_ranges_from_the_fermi_level": {"−1.5 to 0 eV": 0.83, "−0.3 to 0 eV": 0.56, "0 to 0.3 eV": 0.68, "0 to 1.5 eV": 0.69}, "shares_at_the_fermi_level_percent": {"Ti 3d": 47, "Co 3d": 37, "Ge 4p": 11, "Ge 4s": 1, "the rest": 3}, "states_at_the_fermi_level_per_eV_per_atom_of_its_element": {"Ti 3d": 0.99, "Co 3d": 0.78, "Ge 4s": 0.016, "Ge 4p": 0.14}}, "ground_state": {"method": "r²SCAN", "program": "our DFT code", "energy_above_hull_meV_per_atom": 16, "magnetic_order": "none"}, "notes_on_the_results": {"notes": ["Within 1.5 eV of the Fermi level the density of states, per eV and atom and averaged over about 0.1 eV, is highest (1.23) at −0.85 eV. Within 1.5 eV of the Fermi level it is lowest (0.53) at +0.90 eV."]}, "run_times": {"this_property": ["Our DFT code, r²SCAN single point with density of states (30 atoms, 8×8×8 k-mesh, 14×14×14 k-mesh for the density of states): 3.7 min on 16 vCPUs (AMD EPYC)."]}}